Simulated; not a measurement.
{"formula": "V6WMo5", "space_group": "Immm", "property": "orbital make-up of the electronic states", "method": {"name": "r²SCAN, with Löwdin's projections of the states", "program": "our DFT code", "known_error": "In our tests on 61 crystals, our DFT code and VASP agreed within 0.05 eV on a centre and 1 point on a share nine times in ten, but another choice of orbitals often changes a share by 10 to 60% of itself, and typically moves a centre by 0.1 eV, or by 0.3 for an early metal's d and 0.7 for a metal's p."}, "notes": ["Our DFT code projects the states on free atoms' orbitals, made orthogonal by Löwdin's method, and our own script averages over energy, so counts and shares are approximate.", "A shell's centre is the mean energy of the middle 80% of its filled states, over all its element's atoms, and its marks are the means around their 10% and 90% points. Its count includes its share of the bonds, so a formally empty shell has one too.", "Energies are from the Fermi level, and states are counted down to −17 eV. A shell may have gaps between its marks, so its centre is a mean and needn't be a level. Weight in a distant band can pull a mark far out, and the centre too.", "Densities of states are of both spins, and are converged to about 5%, except beside narrow peaks and in dips. Those at the Fermi level are averaged over about 0.1 eV, so beside a steep edge they take in its tail.", "The rest of the states lies in shells that aren't named, such as most elements' outer s, or in no orbital, as between the atoms. Most metals' empty p shells aren't projected on, so their neighbours' counts and shares take in part of that weight.", "These states are calculated without spin–orbit coupling, which would split W 5d."], "values": {"filled_shells": {"V 3d": {"electrons_per_atom": 3.9, "centre_eV": -1.6, "lower_mark_eV": -3.5, "upper_mark_eV": -0.4}, "W 5d": {"electrons_per_atom": 5.0, "centre_eV": -2.19, "lower_mark_eV": -3.8, "upper_mark_eV": -0.5}, "Mo 4d": {"electrons_per_atom": 5.4, "centre_eV": -2.14, "lower_mark_eV": -3.8, "upper_mark_eV": -0.6}}, "states_at_the_fermi_level_per_eV_per_atom": 0.66, "mean_states_per_eV_per_atom_in_ranges_from_the_fermi_level": {"−1.5 to 0 eV": 1.38, "−0.3 to 0 eV": 1.02, "0 to 0.3 eV": 0.54, "0 to 1.5 eV": 0.58}, "shares_at_the_fermi_level_percent": {"V 3d": 45, "Mo 4d": 29, "W 5d": 6, "the rest": 20}, "states_at_the_fermi_level_per_eV_per_atom_of_its_element": {"V 3d": 0.6, "W 5d": 0.48, "Mo 4d": 0.45}}, "structure": {"cell": {"a": 4.324, "b": 6.126, "c": 12.966}, "sites": [["V", "4g", 0, 0.2512, 0], ["V", "8l", 0, 0.2494, 0.3329], ["W", "2b", 0, 0.5, 0.5], ["Mo", "2c", 0.5, 0.5, 0], ["Mo", "4i", 0, 0, 0.1658], ["Mo", "4j", 0.5, 0, 0.3331]], "relaxed_in": "r²SCAN", "starting_structure": "a calculated one from the Alexandria database"}, "ground_state": {"method": "r²SCAN", "program": "our DFT code", "energy_above_hull_meV_per_atom": 2, "magnetic_order": "none"}, "notes_on_the_results": {"notes": ["Within 1.5 eV of the Fermi level the density of states, per eV and atom and averaged over about 0.1 eV, is highest (1.81) at −0.50 eV. It stays above half of that from −2.63 to −0.12 eV, which reaches beyond those 1.5 eV. Within 1.5 eV of the Fermi level it is lowest (0.44) at +0.70 eV."]}, "run_times": {"this_property": ["Our DFT code, r²SCAN single point with density of states (12 atoms, 9×9×9 k-mesh, 16×16×16 k-mesh for the density of states): 56 s on 16 vCPUs (AMD EPYC)."]}}